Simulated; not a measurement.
{"material": "amorphous Si₂N₂O", "defect": "Ir in place of Si", "method": "These results are calculated by density functional theory, in the hybrid HSE06 unless a key names another functional. The film is modelled by 6 periodic cells, with no surface, which were chosen from 32 for a low energy, a wide gap and few dangling bonds. First the learned potential PET-MAD-S 1.6 quenched 1 from the melt at about 60 K/ps, with springs to keep hot anions from pairing; learned NEP potentials quenched 5 from the melt at about 4 K/ps and a chosen density, with springs against gas molecules, and the learned PET-MAD-S 1.6 annealed those. r²SCAN then aged each by keeping whichever of over 100 local disturbances lowered it, and r²SCAN+rVV10 relaxed it to zero stress. Plain r²SCAN then relaxed its atoms once more. Each site is a random Si atom of a cell. The film only relaxes about the defect, and isn't melted or annealed with it, so an impurity that was there during growth may be bonded otherwise. Our plane-wave PAW DFT code relaxed each charge at fixed volume and spin, first in r²SCAN (500 eV) from distorted starts and from the neighbouring charges' structures, and then in HSE06 (450 eV) from the best of those, at the k-point (¼, ¼, ¼), with Γ too for the band edges. Spin–orbit coupling and zero-point motion are left out. Charged cells have Kumagai and Oba's correction, and vertical levels that of Gake et al., both in our own code, with the film's dielectric constants from perturbation theory in r²SCAN, at Γ in one to three of its cells.", "known_error": "In our tests, mostly on vacancies, H and main-group guests in oxides and nitrides, a site's thermodynamic level in HSE06 moved by 0.05 eV in VASP at the same structures (root mean square), by 0.2 in a cell four times as large, and by 0.2 with 60% more starts, which moved a mean of six sites by 0.1. Most hardly moved, and a few by 1 eV or more. Those starts moved HSE06's vertical levels by 0.4 eV, and formation energies in both HSE06 and r²SCAN by 0.2, apart from two sites in Si₃N₄. Where we compared them, HSE06's gaps of such cells lay from about 1.5 eV under measured ones (SiO₂ and AlN) to about 1 over (Nb₂O₅), so whether a level near an edge is in a real film's gap isn't settled.", "check_against_measurements": "We found no measured level of an identified defect in an amorphous nitride. In HSE06, eleven vertical levels in amorphous oxides were 0.9 eV from measured absorption, photoemission and detrapping energies (root mean square), which misses our bar of 0.6, though an absorption also has the attraction that these leave out. The error in a change was 1.2 eV, against 2.1 for predicting none. HSE06's thermodynamic levels in two silicate glasses failed against redox potentials in melts: under 80% of pairs were in order, and changes were worse than predicting none. A melt compensates each charge and these cells don't, and the errors follow the defect's charge, by about 1 eV for each unit.", "definitions": "A level is the Fermi level at which two relaxed charges are equal in energy, whatever barrier lies between them. A vertical level keeps the atoms of its first charge, and has no attraction between electron and hole. Each method's edges are its own highest filled and lowest empty levels of the same cell with nothing added. They can be tail states, and they and the film's own traps can lie on the miscoordinated atoms that a fast quench leaves. U is the level at which a charge gains an electron less that at which it loses one. It is given only at sites where every carrier is on or beside the defect, and the spin on the Ir changes in both steps with no bond between anions made or broken, so its mean needn't be the difference of the mean levels. A carrier counts as spread if under about half of it lies in a sphere of 15 atoms' volume. So small a cell can't hold a shallow, hydrogen-like state. A state with no unpaired electron is spin-restricted. Each method has its own state of each charge, which is the lowest that it found, except that one with a spread carrier has to be 0.7 eV lower to count, and one with a carrier trapped elsewhere 0.5 eV. Charges that weren't tried can be lower, as the film itself can trap further carriers. A bond is any contact within 0.45 Å of the covalent radii's sum that no third atom bridges at over 80°. Formation energies have the Fermi level at the method's own valence edge, and exchange atoms with fcc Ir and Si. They leave out what the glass itself gained, where undoing the defect shows a gain. If the Ir held all the change, its formal valence would be the charge plus 4.", "charges_tried": ["+1", "0", "−1", "−2"], "charges_left_out_as_too_large_for_the_cell": ["−3"], "sites": 6, "levels": [{"charges": "+1/0", "above_valence_edge_in_hse06_ev": {"mean": 0.91, "standard_deviation": 0.34, "sites": 6}, "below_conduction_edge_in_hse06_ev": {"mean": 3.78, "standard_deviation": 0.16, "sites": 6}, "above_valence_edge_by_site_in_hse06_ev": [1.35, 0.9, 0.37, 1.0, 0.72, 1.1], "above_valence_edge_in_r2scan_ev": {"mean": 0.41, "standard_deviation": 0.32, "sites": 6}}, {"charges": "0/−1", "above_valence_edge_in_hse06_ev": {"mean": 2.1, "standard_deviation": 0.5, "sites": 6}, "below_conduction_edge_in_hse06_ev": {"mean": 2.58, "standard_deviation": 0.35, "sites": 6}, "above_valence_edge_by_site_in_hse06_ev": [2.76, 2.46, 1.49, 2.13, 1.56, 2.21], "above_valence_edge_in_r2scan_ev": {"mean": 1.54, "standard_deviation": 0.53, "sites": 6}}, {"charges": "−1/−2", "above_valence_edge_in_hse06_ev": {"mean": 3.28, "standard_deviation": 0.7, "sites": 6}, "below_conduction_edge_in_hse06_ev": {"mean": 1.41, "standard_deviation": 0.62, "sites": 6}, "above_valence_edge_by_site_in_hse06_ev": [4.14, 4.23, 2.86, 2.75, 2.75, 2.94], "above_valence_edge_in_r2scan_ev": {"mean": 2.62, "standard_deviation": 0.63, "sites": 6}}], "vertical_levels": [{"from_charge": "+1", "to_charge": "0", "above_valence_edge_in_hse06_ev": {"mean": 1.9, "standard_deviation": 0.33, "sites": 6}, "below_conduction_edge_in_hse06_ev": {"mean": 2.78, "standard_deviation": 0.21, "sites": 6}, "above_valence_edge_by_site_in_hse06_ev": [2.2, 1.93, 1.33, 2.01, 1.74, 2.21]}, {"from_charge": "0", "to_charge": "+1", "above_valence_edge_in_hse06_ev": {"mean": 0.03, "standard_deviation": 0.39, "sites": 6}, "below_conduction_edge_in_hse06_ev": {"mean": 4.65, "standard_deviation": 0.2, "sites": 6}, "above_valence_edge_by_site_in_hse06_ev": [0.56, -0.02, -0.55, 0.1, -0.18, 0.31], "notes_on_hse06": ["At 3 of the 6 sites it lies within the valence band."]}, {"from_charge": "0", "to_charge": "−1", "above_valence_edge_in_hse06_ev": {"mean": 3.0, "standard_deviation": 0.41, "sites": 6}, "below_conduction_edge_in_hse06_ev": {"mean": 1.69, "standard_deviation": 0.23, "sites": 6}, "above_valence_edge_by_site_in_hse06_ev": [3.54, 3.32, 2.37, 2.9, 2.83, 3.02]}, {"from_charge": "−1", "to_charge": "0", "above_valence_edge_in_hse06_ev": {"mean": 1.07, "standard_deviation": 0.62, "sites": 6}, "below_conduction_edge_in_hse06_ev": {"mean": 3.61, "standard_deviation": 0.56, "sites": 6}, "above_valence_edge_by_site_in_hse06_ev": [1.78, 1.64, 0.64, 0.58, 0.34, 1.44]}, {"from_charge": "−1", "to_charge": "−2", "above_valence_edge_in_hse06_ev": {"mean": 4.34, "standard_deviation": 0.61, "sites": 6}, "below_conduction_edge_in_hse06_ev": {"mean": 0.35, "standard_deviation": 0.56, "sites": 6}, "above_valence_edge_by_site_in_hse06_ev": [4.9, 5.16, 3.82, 3.74, 3.89, 4.51], "notes_on_hse06": ["At 1 of the 6 sites it lies within the conduction band."]}, {"from_charge": "−2", "to_charge": "−1", "above_valence_edge_in_hse06_ev": {"mean": 2.13, "standard_deviation": 0.64, "sites": 6}, "below_conduction_edge_in_hse06_ev": {"mean": 2.56, "standard_deviation": 0.58, "sites": 6}, "above_valence_edge_by_site_in_hse06_ev": [2.73, 3.13, 1.7, 1.88, 1.6, 1.73]}], "u_by_charge_in_hse06_ev": {"0": {"mean": 1.2, "standard_deviation": 0.26, "sites": 6}, "−1": {"mean": 1.18, "standard_deviation": 0.43, "sites": 6}}, "states_in_hse06": [{"charge": "+1", "sites_by_where_its_carriers_lie": {"on or beside the defect": 6}, "sites_where_it_is_the_lowest_of_the_charges_tried_somewhere_in_the_gap": 6, "sites_by_unpaired_electrons": {"0": 6}, "bonds_of_the_added_Ir": {"N": {"mean_number": 3.5, "mean_length_angstrom": 1.94}, "O": {"mean_number": 1.0, "mean_length_angstrom": 1.97}}, "formation_energy_in_r2scan_ev": {"mean": 6.59, "standard_deviation": 0.58, "sites": 6}}, {"charge": "0", "sites_by_where_its_carriers_lie": {"on or beside the defect": 6}, "sites_where_it_is_the_lowest_of_the_charges_tried_somewhere_in_the_gap": 6, "sites_by_unpaired_electrons": {"1": 6}, "sites_by_element_with_most_spin": {"Ir": 6}, "spin_on_the_added_Ir_where_the_state_has_unpaired_electrons": {"mean": 0.56, "standard_deviation": 0.05, "sites": 6}, "bonds_of_the_added_Ir": {"N": {"mean_number": 3.3, "mean_length_angstrom": 1.96}, "O": {"mean_number": 0.8, "mean_length_angstrom": 1.95}}, "formation_energy_in_r2scan_ev": {"mean": 7.01, "standard_deviation": 0.44, "sites": 6}}, {"charge": "−1", "sites_by_where_its_carriers_lie": {"on or beside the defect": 6}, "sites_where_it_is_the_lowest_of_the_charges_tried_somewhere_in_the_gap": 6, "sites_by_unpaired_electrons": {"0": 5, "2": 1}, "sites_by_element_with_most_spin": {"Ir": 1}, "spin_on_the_added_Ir_where_the_state_has_unpaired_electrons": {"mean": 1.33, "sites": 1}, "bonds_of_the_added_Ir": {"N": {"mean_number": 3.3, "mean_length_angstrom": 2.01}, "O": {"mean_number": 0.8, "mean_length_angstrom": 1.99}, "Si": {"mean_number": 0.3, "mean_length_angstrom": 2.34}}, "formation_energy_in_r2scan_ev": {"mean": 8.55, "standard_deviation": 0.64, "sites": 6}}, {"charge": "−2", "sites_by_where_its_carriers_lie": {"on or beside the defect": 6}, "sites_where_it_is_the_lowest_of_the_charges_tried_somewhere_in_the_gap": 6, "sites_by_unpaired_electrons": {"1": 6}, "sites_by_element_with_most_spin": {"Ir": 6}, "spin_on_the_added_Ir_where_the_state_has_unpaired_electrons": {"mean": 0.65, "standard_deviation": 0.07, "sites": 6}, "bonds_of_the_added_Ir": {"N": {"mean_number": 3.3, "mean_length_angstrom": 2.09}, "O": {"mean_number": 0.8, "mean_length_angstrom": 2.01}, "Si": {"mean_number": 0.5, "mean_length_angstrom": 2.27}}, "formation_energy_in_r2scan_ev": {"mean": 11.17, "standard_deviation": 1.19, "sites": 6}}], "film": {"cells": 6, "atoms_in_a_cell": {"N": 44, "O": 22, "Si": 44}, "atoms_of_all_its_cells_by_number_of_bonds_in_r2scan": {"N": {"2": 3, "3": 257, "4": 4}, "O": {"2": 128, "3": 4}, "Si": {"4": 259, "5": 5}}, "density_in_r2scan_rvv10_g_per_cm3": 2.84, "static_dielectric_constant_in_r2scan": 6.31, "electronic_dielectric_constant_in_r2scan": 3.33, "gap_in_hse06_ev": 4.68, "gap_in_r2scan_ev": 3.73, "cells_found_to_trap_one_hole_stably_with_nothing_added_in_hse06": "6 of 6", "level_of_that_hole_above_valence_edge_in_hse06_ev": {"mean": 0.44, "standard_deviation": 0.3, "sites": 6}, "cells_found_to_trap_one_electron_stably_with_nothing_added_in_hse06": "6 of 6", "level_of_that_electron_above_valence_edge_in_hse06_ev": {"mean": 3.75, "standard_deviation": 0.5, "sites": 6}}, "run_times": ["a batch of r²SCAN relaxations in our DFT code, 109 runs (110 atoms): 11 to 1,192 s each on 16 vCPUs (AMD EPYC).", "a batch of r²SCAN single points in our DFT code, 6 runs (110 atoms): 8 to 13 s each on 16 vCPUs (AMD EPYC).", "a batch of HSE06 relaxations in our DFT code, 36 runs (110 atoms): 55 to 788 s each on 16 vCPUs (AMD EPYC).", "a batch of HSE06 single points in our DFT code, 12 runs (110 atoms): 23 to 1,287 s each on 16 vCPUs (AMD EPYC)."]}